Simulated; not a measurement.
{"formula": "Ti2FeCo", "space_group": "P4/mmm", "property": "Bader charges", "method": {"name": "r²SCAN, with Bader's analysis of the density", "program": "our DFT code", "known_error": "In our tests on over 100 crystals, our DFT code's and VASP's mean charges of an element differed by 0.01 e in the median, and by about 0.3 e at most, in perchlorates, where our DFT code's match a calculation with all the electrons."}, "notes": ["A Bader charge is not an oxidation state: in a salt it's usually smaller, and in an alloy it also counts how the atoms share the space.", "Our own script averages the atoms' charges, and gives any maximum of the density on a bond between two like atoms of a non-metal or metalloid to those atoms.", "Electrons between the atoms, as in an electride, count as an atom's unless the density has a maximum there.", "The remaining notes are on the crystal's structure and ground state.", "r²SCAN puts the magnetic metals Cr, Fe and Co too low in energy beside many of their compounds, so one that has been made can seem unstable, most of all where that element is among its competing phases.", "r²SCAN can give a metal moments that are too large, or that the real one lacks, and can choose the wrong order."], "structure": {"cell": {"a": 4.221, "c": 2.98}, "sites": [["Ti", "2e", 0, 0.5, 0.5], ["Fe", "1a", 0, 0, 0], ["Co", "1c", 0.5, 0.5, 0]], "relaxed_in": "r²SCAN", "starting_structure": "a calculated one from the Alexandria database"}, "values": {"mean_charges_e": {"Ti": 1.28, "Fe": -1.24, "Co": -1.32}, "mean_basin_volumes_Å3": {"Ti": 9.9, "Fe": 16.6, "Co": 16.7}}, "ground_state": {"method": "r²SCAN", "program": "our DFT code", "energy_above_hull_meV_per_atom": 2, "magnetic_order": "ferrimagnetic"}, "run_times": {"this_property": ["Our DFT code, r²SCAN single point with Bader charges (4 atoms, 3,872 k-points, spin-polarised): 1.9 min on 4 vCPUs (Intel Xeon)."]}}